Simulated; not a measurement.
{"formula": "Cu2P7", "space_group": "C2/m", "property": "point defect", "of": {"defect": "Si on P's site", "site": ["P", "8j", 0.0192, 0.2538, 0.5781]}, "method": {"name": "HSE06 supercell at one k-point, with the atoms held where r²SCAN left them after a search in PBEsol, and corrected for its size", "program": "VASP 6.6.1, with our DFT code for the band gap and the permittivities, and pydefect 0.10.1 for the correction"}, "notes": ["Charges from +1 to −1 were calculated, in a supercell of 108 atoms whose images lie 12.6 Å apart. There, at one mean-value k-point, away from Γ, VASP relaxed ten defect structures with PBEsol, and then, with r²SCAN, the best at each charge that the defect held. A relaxation stops, often at its first step in the second functional, once it is predicted to gain under 4 meV more in the first or 8 meV in the second, and that gain is counted. One that runs out of steps may have up to 50 meV left. The size correction (after Kumagai and Oba) uses a static permittivity of 12.8 to 13.3 by axis. Of three sites it is on the one that is lowest at a charge of −1, by 0.06 and 0.08 eV in PBEsol. Its other charges were started only there, and on another site its levels may differ. Of the nine sites that P has, only three were calculated.", "Only the nearest neighbours are listed, so longer bonds may be left out."], "values": {"host_band_gap_eV": 1.29, "stable_charges": [0, -1], "transition_levels": [{"charges": "0/-1", "above_valence_band_eV": 0.16, "below_conduction_band_eV": 1.12}]}, "structure": {"cell": {"a": 12.646, "b": 7.243, "c": 14.646, "beta": 107.51}, "sites": [["Cu", "4i", 0.0337, 0, 0.3557], ["Cu", "4i", 0.1562, 0, 0.9669], ["Cu", "4i", 0.2813, 0, 0.5732], ["Cu", "4i", 0.3809, 0, 0.2061], ["P", "4i", 0.1042, 0, 0.796], ["P", "4i", 0.2233, 0, 0.4074], ["P", "4i", 0.3462, 0, 0.0442], ["P", "4i", 0.472, 0, 0.6445], ["P", "8j", 0.0192, 0.2538, 0.5781], ["P", "8j", 0.0924, 0.2646, 0.0181], ["P", "8j", 0.1195, 0.3425, 0.1692], ["P", "8j", 0.2017, 0.2422, 0.6225], ["P", "8j", 0.2053, 0.2346, 0.7758]], "relaxed_in": "r²SCAN", "starting_structure": "a calculated one from the Materials Project"}, "ground_state": {"method": "r²SCAN", "program": "our DFT code", "energy_above_hull_meV_per_atom": 0, "magnetic_order": "none"}, "notes_on_the_results": {"notes": ["VASP then ran HSE06 on two of the defect's structures and on the perfect cell, with the atoms held. Those are the states that were stable in r²SCAN or might become so, and the hybrid hasn't tested any other charge. The valence-band top is the perfect cell's highest level, moved by r²SCAN's step from its k-point to the true top, and the gap of 1.3 eV is HSE06's by our DFT code.", "As the Fermi level rises through the gap, the defect's charge goes from 0 to −1. (0/−1) lies 0.16 eV above the valence-band top and 1.12 eV below the conduction-band bottom. No positive state was found to be stable in the gap.", "Counting from the valence-band top, the study from r²SCAN's energies, in the same gap, has (0/−1) shallow, about 0.043 eV from the valence-band top by a hydrogen-like model.", "At a charge of −1, it has 3 P at 2.24 Å and 1 Cu at 2.28 Å, where P had 3 P at 2.20 Å and 1 Cu at 2.27 Å. At a charge of 0, with one unpaired electron and 49% of the atoms' spin on one Cu and one Si, it has 3 P at 2.24 Å and 1 Cu at 2.33 Å, where P had 3 P at 2.20 Å and 1 Cu at 2.27 Å.", "The remaining notes are on the crystal's structure and ground state.", "At its size, the gap in r²SCAN is typically 20 to 40% too narrow, by our tests, and can be under half the real one."], "on_the_method": {"known_error": "Only two deep acceptors' levels were checked, which were 0.06 and 0.13 eV deeper than measured."}}, "run_times": {"this_property": ["Our DFT code, r²SCAN single point (36 atoms, 15 k-points): 27 s on 4 vCPUs (Intel Xeon Platinum 8223CL).", "Our DFT code, HSE06 single point with band energies (36 atoms, 30 k-points, bands at 1 k-point): 8.2 min on 32 vCPUs (Intel Xeon).", "Our DFT code, r²SCAN single point with band energies (36 atoms, 32 k-points, bands at 4 k-points): 19 s on 4 vCPUs (AMD EPYC 9R45).", "Our DFT code, r²SCAN DFPT Γ-point phonons, permittivity and Born charges with their ground state (36 atoms, 64 k-points, further k-points of its own for the field's response): 10 min on 16 vCPUs (Intel Xeon 6975P-C).", "pydefect, finite-size charge corrections, 10 runs: 2 to 3 s each on 4 vCPUs (AMD EPYC), summing to 29 s.", "Its runs, timed or not, include those on the perfect crystal, and the semilocal search for the defect's structures."]}}